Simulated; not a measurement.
{"title": "On Fe(110) with an adatom, one Fe atom takes 2 Cl and then 2 NH₃", "sort": "ligands on a metal's adatom", "process": "A model of a step in thermal atomic layer etching. Materials and reagents are varied systematically, so this pair needn't be a known or workable etch.", "surface": "Fe(110) with an adatom. The reacting atom is the added Fe. It starts with 4 Fe as neighbours.", "notation": "Each energy is that of its equation's right side less the left, so it's negative where energy is released. What isn't in square brackets is a gas.", "series": [{"series": "On metals with an adatom, a metal atom takes 2 Cl and then 2 NH₃", "what_changes": "the surface", "here": "Fe(110) with an adatom"}, {"series": "On Fe(110) with an adatom, one Fe atom takes 2 Cl and then 2 of a neutral base", "what_changes": "the ligand", "here": "NH₃"}, {"series": "On Fe(110) with an adatom, one Fe atom takes 2 Cl and then one NH₃ after another", "what_changes": "their number", "here": 2}], "method": {"slab": "The slab was cut from the crystal at r²SCAN+rVV10's lattice, with 3 atomic layers, of which the lowest is held at the bulk's places. One further atom sits where the crystal would go on. For this record DFT relaxed all but the 25 held atoms of the slab's 76 (Fe₇₆), in a periodic cell of 14.27 by 12.36 Å at 55° (1.44 nm²) that is 25 Å high.", "dft": "Plane-wave PAW DFT in our DFT code, with a cutoff of 570 eV (around which the plane waves fade out), a 3×3 mesh of k-points centred on Γ, Gaussian smearing of 0.1 eV and a dipole correction. Each gas is one molecule in a box, at the same cutoff. Structures were converged on r²SCAN+rVV10's own forces, to 0.03 eV/Å unless a doubt says otherwise, by our optimiser, in which a learned potential only chooses the next point. Each energy is then a single point with a search for lower electronic states, magnetic ones included. That search keeps the metal's magnetic order.", "search": "Each changed surface was searched with the potential PET-MAD-S 1.6, learned from r²SCAN without spin, with D3(BJ) added, in 192 relaxations from random starts, short hot dynamics and ligands placed anew. The lowest forms were then annealed and ranked again by a second learned potential, for further starts. Only forms in which every ligand is whole and bonded to the reacting atom, and no other metal atom has moved by over 1.6 Å, were counted. Each ligand also had to be no more than 0.3 Å further from the adatom than from the terrace. Molecules' shapes and spins were searched with the learned potential OrbMol-v2. DFT relaxed the lowest one or few of each, and its own lowest is given. A lower form may exist.", "crystal": "The bulk crystal is Fe in the space group Im-3m, relaxed in r²SCAN+rVV10, with a 23×23×23 mesh of k-points."}, "known_errors": ["This sort of step hasn't been checked against measurements on surfaces.", "A search with twice the effort and another seed led DFT to a form of one of the changed surfaces over 0.1 eV lower in 11 of 46 repeated cases (by up to 1.33 eV). Those repeats were made without any deeper search. On halides, slabs with 1.5 to 2.1 times the atoms changed 12 cases' energies by 0.076 eV on average (2.1% of their mean size), and by at most 0.22. VASP, on the same structures and where it found the same total moments, changed 26 cases' energies by 0.035 eV on average (1.3% of their mean size), and by at most 0.18. A finer k-mesh changed 24 cases' energies by 0.007 eV on average (0.2% of their mean size), and by at most 0.08.", "Molecules and crystals passed our check of the changes between like cases, against measured or tabulated enthalpies, which include the vibrations that these energies lack. r²SCAN+rVV10's mean errors, with their shares of the enthalpies' mean size, were 0.17 eV (5%) for 19 sublimations of halides, 0.10 eV (9%) for 13 gaseous dimers and adducts, 0.31 eV (33%) for 9 gas reactions that each exchange two to four F for Cl (half of it from InF₃ alone) and 0.33 eV (35%) for 4 reactions that form gaseous acetylacetonates. In the first two groups its values mostly lie above the enthalpies. On r²SCAN+rVV10's structures the four shares were 4, 8, 50 and 52% in HSE06-D3(BJ); 11, 10, 39 and 46% in rev-vdW-DF2; 43, 42, 41 and 53% in RPBE; 4, 5, 35 and 24% in ωB97M-V.", "Energies are electronic ones, extrapolated to no smearing, with no zero-point, thermal or entropy terms and no spin–orbit coupling. They hold for this slab and coverage, and the slab's size wasn't varied for this case.", "These are differences between minima. No barrier was calculated, nor any decomposition of the ligands, and each gas is the one written molecule, though some would condense or form larger ones."], "values": [{"quantity": "energy of the whole removal from this site", "definition": "[the starting surface] + 2 HCl + 2 NH₃ → [the surface without its Fe atom] + FeCl₂(NH₃)₂ + H₂", "eV": {"r²SCAN+rVV10": -2.18, "rev-vdW-DF2": -1.75, "RPBE": -1.69}, "agreement": "The 2 methods with dispersion agree on the sign, and span 0.43 eV, or 20% of r²SCAN+rVV10's value. RPBE, without dispersion, has the same sign as r²SCAN+rVV10."}, {"quantity": "energy of the whole removal from the bulk crystal", "definition": "[one Fe atom's share of the bulk crystal] + 2 HCl + 2 NH₃ → FeCl₂(NH₃)₂ + H₂", "eV": {"r²SCAN+rVV10": -1.59, "rev-vdW-DF2": -0.91, "RPBE": -1.0}, "agreement": "The 2 methods with dispersion agree on the sign, and span 0.68 eV, or 43% of r²SCAN+rVV10's value. RPBE, without dispersion, has the same sign as r²SCAN+rVV10."}], "notes": ["DFT gave no minimum for the Fe atom with 2 Cl and 1 NH₃ on it. As it relaxed the proposed forms, a ligand was no longer bonded to the reacting atom. So the values that need it aren't given.", "DFT gave no minimum for the Fe atom with 2 Cl and 2 NH₃ on it. As it relaxed the proposed forms, a ligand was no longer bonded to the reacting atom. So the values that need it aren't given."], "states": {"about": "All of these are r²SCAN+rVV10's, unless a key names another method. An atom's number is its place in the cell, and a bonded neighbour is any atom within about 1.3 times the sum of the covalent radii. Atoms' moments are Hirshfeld's. Where a molecule has no bound empty level, its LUMO is a state of its box. A d band's centre is taken from 10 eV below the Fermi level to 5 eV above. The dipole is the whole cell's, and is positive where its positive end is on top. Numbers differ from state to state. Positions are those of the reacting atom, its ligands and their bonded neighbours, or of the atoms around a vacancy, with the vacuum along +z.", "each": [{"state": "the starting surface", "formula": "Fe₇₆", "bonded_neighbours_Å": {"Fe76": "Fe63 2.33, Fe64 2.33, Fe59 2.61, Fe68 2.61"}, "bonds_that_tie_it_to_the_surface_Å": {"Fe76": [2.33, 2.33, 2.61, 2.61]}, "bader_charges_e": {"Fe76": 0.1}, "moments_muB": {"cell": 213.09, "Fe76": 3.38}, "work_function_eV": 4.7, "d_band_centres_from_the_fermi_level_eV": {"Fe76": -1.51}, "cell's_moment_by_method_muB": {"r²SCAN+rVV10": 213.1, "rev-vdW-DF2": 197.6, "RPBE": 199.4}, "dipole_e_Å": 0.22, "positions_Å": "Fe59 9.99 2.06 10.01; Fe63 8.53 4.04 9.91; Fe64 11.45 4.04 9.91; Fe68 9.99 6.02 10.01; Fe76 9.99 4.03 11.72"}, {"state": "NH₃", "formula": "NH₃", "bader_charges_e": {"N1": -1.05}}, {"state": "the surface without its Fe atom", "formula": "Fe₇₅", "other_starts_relaxed_by_dft_lie_higher_by_eV": [0.0, 0.0, 0.0], "moments_muB": {"cell": 209.74}, "work_function_eV": 4.97, "dipole_e_Å": 0.0}, {"state": "FeCl₂(NH₃)₂", "formula": "FeN₂H₆Cl₂", "other_starts_relaxed_by_dft_lie_higher_by_eV": [0.0], "bonded_neighbours_Å": {"Fe1": "N4 2.14, N8 2.15, Cl3 2.22, Cl2 2.22"}, "bader_charges_e": {"Fe1": 1.24, "Cl2": -0.72, "Cl3": -0.71, "N4": -1.11, "N8": -1.11}, "moments_muB": {"molecule": 4.0, "Fe1": 3.54, "Cl2": 0.16, "Cl3": 0.16}, "homo_lumo_gap_eV": {"r²SCAN+rVV10": 1.46}, "positions_Å": "Fe1 8.90 8.55 7.50; Cl2 10.30 10.23 7.83; Cl3 8.06 7.05 6.10; N4 9.81 7.18 8.87; H5 10.71 6.91 8.48; H6 9.27 6.33 9.00; H7 10.00 7.58 9.78; N8 7.09 9.66 7.82; H9 6.43 9.29 8.49; H10 6.61 9.73 6.93; H11 7.33 10.60 8.11"}, {"state": "HCl", "formula": "HCl", "bonded_neighbours_Å": {"H1": "Cl2 1.28"}, "bader_charges_e": {"H1": 0.29, "Cl2": -0.29}}, {"state": "H₂", "formula": "H₂", "bonded_neighbours_Å": {"H1": "H2 0.74"}, "bader_charges_e": {"H1": 0.0, "H2": 0.0}}]}, "run_times": ["r²SCAN+rVV10 relaxation in our DFT code, with the learned potential PET-OMat choosing the steps, 11 runs (75 to 86 atoms): 467 to 6,109 s each on 32 vCPUs (AMD EPYC, Intel Xeon, Intel Xeon Platinum 8259CL).", "r²SCAN+rVV10 single point in our DFT code, with a search for lower electronic states, 11 runs (75 to 86 atoms): 394 to 1,089 s each on 32 vCPUs (AMD EPYC, AMD EPYC 9755, Intel Xeon, Intel Xeon 6975P-C).", "rev-vdW-DF2 single point in our DFT code, with a search for lower electronic states, 2 runs (75 to 76 atoms): 413 to 463 s each on 32 vCPUs (Intel Xeon).", "RPBE single point in our DFT code, with a search for lower electronic states, 2 runs (75 to 76 atoms): 270 to 339 s each on 32 vCPUs (AMD EPYC, Intel Xeon).", "search for low forms with the learned potential PET-MAD and D3(BJ), 5 runs (75 to 86 atoms): 949 to 2,132 s each on 16 vCPUs (AMD EPYC, Intel Xeon).", "anneals by molecular dynamics, and relaxations with a learned potential, and not DFT, 3 runs (75 to 86 atoms): 36 to 117 s each on one shared H100.", "search for a molecule's low forms with the learned potential OrbMol-v2, 4 runs (2 to 11 atoms): 9 to 39 s each on 8 vCPUs (AMD EPYC).", "r²SCAN+rVV10 relaxation of a molecule in our DFT code, with the learned potential OrbMol-v2 choosing the steps, 5 runs (2 to 11 atoms): 10 to 377 s each on 16 vCPUs (AMD EPYC, Intel Xeon).", "r²SCAN+rVV10 single point of a molecule in our DFT code, with a search for lower electronic states, 3 runs (2 to 4 atoms): 36 to 37 s each on 8 vCPUs (AMD EPYC).", "rev-vdW-DF2 single point of a molecule in our DFT code, with a search for lower electronic states, 3 runs (2 to 4 atoms): 16 to 23 s each on 8 vCPUs (AMD EPYC).", "RPBE single point of a molecule in our DFT code, with a search for lower electronic states, 3 runs (2 to 4 atoms): 8 to 12 s each on 8 vCPUs (AMD EPYC).", "r²SCAN+rVV10 single point of a molecule in our DFT code, with a search for lower electronic states, 2 runs (11 atoms): 67 to 113 s each on 16 vCPUs (AMD EPYC, Intel Xeon 6975P-C).", "rev-vdW-DF2 single point of a molecule in our DFT code, with a search for lower electronic states (11 atoms): 61 s on 16 vCPUs (AMD EPYC 9755).", "RPBE single point of a molecule in our DFT code, with a search for lower electronic states (11 atoms): 25 s on 16 vCPUs (Intel Xeon 6975P-C).", "r²SCAN+rVV10 single point of the bulk crystal in our DFT code, with a search for lower electronic states (1 atoms): 4 s on 16 vCPUs (AMD EPYC).", "rev-vdW-DF2 single point of the bulk crystal in our DFT code, with a search for lower electronic states (1 atoms): 6 s on 16 vCPUs (AMD EPYC).", "RPBE single point of the bulk crystal in our DFT code, with a search for lower electronic states (1 atoms): 4 s on 16 vCPUs (AMD EPYC)."]}